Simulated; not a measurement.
{"material": "amorphous SiO₂/largely crystalline HfO₂ with an oxide layer of Nb", "family": "dipole layers between amorphous silica and largely crystalline hafnia", "design": {"dopant": "Nb", "codopant": null, "share": 50}, "added_cations_1e14_per_cm2": {"Nb": 7.26}, "method": "Learned potentials made this structure. NEP89 quenched the two films, and PET-MAD relaxed them, and then, with every mass set to 25 u, melted the middle of the stack at 5000 K, held it at 3200 K for 4.5 ps, cooled it to 1400 K in 9 ps and then to 100 K, and relaxed it. r²SCAN at 500 eV (PAW, Γ point, dipole correction) then relaxed it for up to 12 steps, towards 0.12 eV/Å. Atoms tagged 0 stayed where the potentials put them, and those tagged 2 moved as one body. The undoped stacks' and crystalline oxides' values were calculated beforehand in the DFT code, with the same PAW files. A threshold shift is the vacuum step of a blank, which is the same stack with a layer of HfO₂, less this stack's.", "check_against_measurements": "This method missed its check: for six elements, differences between mean shifts were 0.32 V off, where 0.25 was allowed and predicting no change gives 0.44. That supports a large change's direction, and not its size. The other quantities are unchecked. No measured shift was compared for Nb.", "limits": "There is no silicon channel, gate metal or fixed charge, and the layer was put at the interface by hand. The potentials have no explicit long-range electrostatics. PET-MAD's energies favour large dipoles more than r²SCAN's do, so it probably exaggerates differences between layers. The slab's free faces can set its gap. The melt's height is fixed by an assumed volume for each oxide, which the added thickness mostly repeats.", "note": "This is one small glass. Its step scatters from glass to glass by 0.6 to 1.2 V, depending on the layer, so only the mean of many is a prediction. A state's shares are as the DFT code divides it among the atoms, and another division would give other shares.", "zero_of_the_shifts": "The blank only adds HfO₂ to HfO₂, which should shift nothing, yet its vacuum step lies 0.26 ± 0.05 V from that of the stack with no layer, for an unknown cause. So the zero of these shifts is unsure by about that much, and those from the blank were mostly more negative than the measured ones. This layer's mean shift is negative from the blank and positive from the stack with no layer, so the calculation doesn't show which way it moves a threshold.", "threshold_shift_of_all_cells_V": {"mean": -0.194, "standard_error": 0.054, "cells": 128, "mean_from_the_stack_with_no_layer": 0.071}, "r2SCAN": {"vacuum_step_hafnia_less_silica_eV": -2.245, "slab_gap_eV": 2.114, "highest_filled_state_shares": {"O": 0.94, "Si": 0.05, "Hf": 0.01, "Nb": 0.0}, "lowest_empty_state_shares": {"O": 0.33, "Si": 0.0, "Hf": 0.07, "Nb": 0.6}, "threshold_shift_V": 0.721, "largest_force_left_eV_per_angstrom": 0.917, "dopants": {"Nb": {"effective_coordination_number": 4.43, "oxygen_bond_angstrom": 1.905, "share_of_its_oxygens_on_Si": 0.24, "share_of_its_oxygens_on_Hf": 0.68}}, "Si_O_Si_bridges": 39, "oxygens_on_one_Si": 18, "O_O_bonds": 0}, "structure_from_the_learned_potentials": {"cell_angstrom": [10.5, 10.5, 30.0], "elements": "O Si Si O O O Si O O O O Si O Si Si O Si Si O O O Si Si O O O O O O O O O Si O O O Si Si O O O Si O O O O Si O Si O Si O O O O Si O O Si Si O O Si Si O O Si O Si O O O Hf O O Hf O O Hf O O O Hf Hf Hf O O Hf O O Hf O O Hf O O O Hf O O O O O O Hf Hf O O O O O O O O O O O Hf Hf O O O O O O Hf Hf O O Hf O O Hf Hf Hf O O O O Hf O Hf Hf Hf O O Nb O O O O O O O O O O O Nb Nb Nb O O Nb O Nb O O O Nb Nb O", "tags": "1101111001111010111110111011011110010100000000110000011001111100100100001221221122211221221112221111111221112112122212211121221222112222211112211111111111111111111111111111", "positions_angstrom": [[3.74, 9.858, 12.442], [2.03, 8.339, 9.488], [0.545, 3.571, 8.951], [1.485, 3.294, 12.536], [10.27, 4.48, 10.072], [8.802, 2.59, 11.619], [5.501, 3.928, 13.537], [4.433, 6.752, 5.364], [5.133, 9.379, 5.86], [6.132, 5.376, 13.967], [4.86, 5.491, 9.593], [9.508, 5.64, 10.87], [3.9, 3.612, 17.03], [8.955, 9.348, 7.0], [5.736, 6.933, 14.078], [5.259, 4.156, 5.42], [2.752, 4.46, 16.325], [0.636, 7.724, 12.128], [5.977, 7.303, 15.671], [4.675, 1.069, 10.402], [6.394, 3.323, 12.361], [8.358, 6.497, 8.254], [4.171, 10.053, 10.922], [5.572, 2.92, 14.783], [6.144, 10.035, 18.248], [4.256, 7.725, 7.801], [8.925, 6.667, 9.757], [0.049, 6.273, 11.897], [6.817, 6.023, 8.178], [4.826, 0.684, 16.208], [9.509, 5.696, 18.364], [2.134, 8.526, 17.686], [5.91, 0.361, 9.558], [9.848, 2.943, 7.976], [9.446, 10.3, 8.214], [3.504, 9.149, 15.442], [4.066, 5.213, 5.798], [2.688, 3.215, 13.543], [5.896, 3.523, 7.83], [5.955, 1.586, 5.904], [10.474, 4.151, 5.687], [6.244, 3.152, 6.284], [1.408, 8.662, 8.037], [2.59, 8.597, 5.797], [10.284, 9.016, 6.075], [8.441, 7.936, 7.574], [7.655, 3.687, 11.443], [1.291, 2.512, 9.844], [6.064, 0.06, 6.518], [7.864, 3.404, 6.098], [1.165, 8.214, 6.504], [2.559, 4.74, 5.35], [1.379, 4.453, 7.853], [7.442, 0.88, 9.558], [4.196, 7.222, 13.805], [1.242, 4.994, 6.302], [0.971, 6.608, 6.333], [2.6, 6.797, 9.467], [10.338, 9.979, 13.822], [8.869, 0.056, 9.749], [8.26, 9.495, 10.947], [7.087, 3.977, 9.947], [9.262, 3.897, 6.762], [3.867, 6.323, 8.591], [3.104, 9.463, 9.874], [5.434, 0.229, 8.018], [4.122, 8.143, 6.203], [0.979, 8.363, 10.704], [6.134, 4.733, 8.891], [9.126, 5.378, 7.404], [7.634, 10.082, 6.361], [3.843, 5.244, 7.397], [4.054, 9.742, 17.46], [5.593, 7.751, 22.833], [5.592, 10.474, 22.64], [0.683, 9.948, 17.039], [9.092, 7.75, 22.832], [7.344, 5.264, 24.594], [5.646, 7.061, 20.115], [8.553, 0.13, 19.678], [9.095, 10.474, 22.64], [0.342, 2.824, 24.644], [9.093, 3.972, 24.221], [9.062, 5.672, 20.368], [4.362, 0.216, 14.162], [3.842, 5.265, 24.595], [9.091, 2.5, 22.832], [5.574, 2.57, 16.713], [3.842, 8.073, 24.647], [7.342, 2.823, 24.65], [10.154, 9.638, 20.67], [4.417, 7.812, 18.547], [3.76, 10.131, 19.544], [9.094, 9.221, 24.223], [0.343, 8.073, 24.646], [0.344, 0.015, 24.597], [8.319, 5.123, 11.828], [8.987, 2.237, 20.344], [0.314, 6.31, 21.059], [10.226, 3.898, 20.55], [7.34, 6.448, 21.033], [2.202, 2.962, 19.719], [1.444, 8.728, 20.436], [0.342, 5.265, 24.595], [2.093, 3.971, 24.221], [0.227, 2.084, 11.564], [10.451, 1.147, 16.238], [4.222, 1.682, 20.982], [7.342, 0.014, 24.597], [9.566, 4.006, 15.783], [2.464, 0.601, 17.615], [9.094, 5.224, 22.637], [5.718, 2.231, 18.941], [2.094, 10.474, 22.64], [5.593, 5.225, 22.639], [5.593, 2.5, 22.834], [9.092, 8.139, 19.865], [5.593, 3.971, 24.222], [7.342, 6.636, 23.121], [5.149, 4.881, 19.894], [8.626, 6.45, 15.942], [0.751, 9.415, 15.061], [2.093, 2.499, 22.832], [7.477, 1.733, 16.406], [3.843, 2.824, 24.647], [3.842, 1.384, 23.123], [2.19, 1.02, 19.623], [7.343, 8.073, 24.649], [2.092, 5.225, 22.638], [2.093, 9.221, 24.222], [6.392, 8.892, 20.454], [3.814, 7.096, 20.963], [0.342, 6.635, 23.12], [5.594, 9.221, 24.223], [0.341, 1.385, 23.122], [2.092, 7.751, 22.83], [3.843, 0.015, 24.598], [0.24, 1.232, 21.023], [9.257, 2.58, 18.439], [1.581, 4.598, 20.625], [6.776, 7.835, 13.189], [7.342, 1.385, 23.123], [3.842, 6.636, 23.12], [5.611, 0.212, 20.266], [7.102, 1.537, 21.05], [0.48, 10.494, 18.996], [10.324, 5.531, 16.666], [8.696, 10.203, 14.064], [9.15, 9.266, 17.321], [2.197, 3.804, 14.97], [7.016, 7.225, 18.386], [3.972, 4.112, 13.063], [3.255, 5.998, 15.945], [1.372, 4.568, 17.205], [6.19, 0.086, 13.227], [0.846, 6.792, 15.75], [1.816, 7.54, 13.225], [3.24, 1.702, 13.821], [5.762, 3.295, 20.474], [9.15, 2.36, 16.622], [2.631, 7.677, 19.435], [7.632, 3.879, 20.411], [5.671, 9.452, 10.458], [2.59, 7.49, 14.919], [0.44, 0.748, 13.097], [7.889, 9.148, 18.654], [2.114, 5.932, 19.238], [10.045, 8.674, 12.843], [10.164, 0.543, 10.469], [7.047, 6.207, 16.768], [7.566, 9.491, 12.702], [6.656, 4.445, 17.007]]}, "structure_after_r2SCAN": {"cell_angstrom": [10.5, 10.5, 30.0], "elements": "O Si Si O O O Si O O O O Si O Si Si O Si Si O O O Si Si O O O O O O O O O Si O O O Si Si O O O Si O O O O Si O Si O Si O O O O Si O O Si Si O O Si Si O O Si O Si O O O Hf O O Hf O O Hf O O O Hf Hf Hf O O Hf O O Hf O O Hf O O O Hf O O O O O O Hf Hf O O O O O O O O O O O Hf Hf O O O O O O Hf Hf O O Hf O O Hf Hf Hf O O O O Hf O Hf Hf Hf O O Nb O O O O O O O O O O O Nb Nb Nb O O Nb O Nb O O O Nb Nb O", "tags": "1101111001111010111110111011011110010100000000110000011001111100100100001221221122211221221112221111111221112112122212211121221222112222211112211111111111111111111111111111", "positions_angstrom": [[3.598, 10.557, 12.364], [2.103, 8.416, 9.47], [0.545, 3.571, 8.951], [1.178, 3.77, 12.68], [10.187, 4.418, 10.138], [8.616, 2.665, 11.86], [5.266, 4.675, 13.173], [4.433, 6.752, 5.364], [5.133, 9.379, 5.86], [5.867, 6.182, 13.15], [4.859, 5.486, 9.593], [9.518, 5.698, 10.883], [3.971, 4.524, 17.01], [8.955, 9.348, 7.0], [5.716, 7.598, 13.865], [5.259, 4.156, 5.42], [2.807, 5.305, 16.251], [0.663, 7.897, 12.078], [6.029, 7.542, 15.478], [4.538, 1.401, 10.122], [6.201, 3.677, 12.306], [8.358, 6.497, 8.254], [4.098, 10.458, 10.856], [5.355, 4.114, 14.684], [6.211, 10.98, 17.99], [4.256, 7.725, 7.801], [8.958, 6.682, 9.738], [0.051, 6.454, 11.838], [6.817, 6.023, 8.178], [4.86, 1.602, 16.016], [9.297, 6.549, 18.041], [2.1, 9.416, 17.543], [5.88, 0.671, 9.488], [9.848, 2.943, 7.976], [9.446, 10.3, 8.214], [3.52, 10.009, 15.379], [4.066, 5.213, 5.798], [2.534, 3.888, 13.467], [5.896, 3.523, 7.83], [5.955, 1.586, 5.904], [10.474, 4.151, 5.687], [6.244, 3.152, 6.284], [1.408, 8.662, 8.037], [2.59, 8.597, 5.797], [10.284, 9.016, 6.075], [8.441, 7.936, 7.574], [7.576, 3.824, 11.508], [1.476, 2.764, 9.944], [6.064, 0.06, 6.518], [7.864, 3.404, 6.098], [1.165, 8.214, 6.504], [2.559, 4.74, 5.35], [1.379, 4.453, 7.853], [7.394, 1.193, 9.372], [4.243, 8.226, 13.783], [1.242, 4.994, 6.302], [0.971, 6.608, 6.333], [2.634, 6.857, 9.495], [10.384, 10.274, 13.59], [8.838, 0.412, 9.602], [8.37, 9.969, 10.91], [7.121, 4.033, 9.957], [9.262, 3.897, 6.762], [3.867, 6.323, 8.591], [3.22, 9.52, 9.87], [5.434, 0.229, 8.018], [4.122, 8.143, 6.203], [1.031, 8.544, 10.665], [6.134, 4.733, 8.891], [9.126, 5.378, 7.404], [7.634, 10.082, 6.361], [3.843, 5.244, 7.397], [4.076, 10.717, 17.28], [5.737, 8.791, 22.581], [5.736, 11.514, 22.387], [0.686, 10.803, 16.78], [9.236, 8.79, 22.579], [7.488, 6.305, 24.342], [5.72, 8.038, 19.892], [8.546, 1.022, 19.455], [9.239, 11.514, 22.388], [0.486, 3.864, 24.392], [9.236, 5.012, 23.969], [9.165, 6.71, 20.111], [4.292, 0.927, 14.02], [3.985, 6.305, 24.342], [9.234, 3.54, 22.579], [5.618, 3.483, 16.483], [3.986, 9.113, 24.394], [7.486, 3.863, 24.398], [10.135, 10.583, 20.418], [4.402, 8.838, 18.396], [3.86, 11.255, 19.33], [9.238, 10.261, 23.971], [0.487, 9.113, 24.394], [0.487, 1.056, 24.345], [8.336, 5.222, 11.863], [9.102, 3.244, 19.998], [0.464, 7.324, 20.78], [10.333, 4.913, 20.197], [7.444, 7.451, 20.791], [2.251, 3.832, 19.551], [1.548, 9.864, 20.214], [0.485, 6.306, 24.342], [2.237, 5.011, 23.969], [0.166, 2.454, 11.543], [10.43, 1.878, 15.798], [4.465, 2.786, 20.761], [7.486, 1.054, 24.345], [9.714, 4.752, 15.434], [2.42, 1.497, 17.366], [9.238, 6.265, 22.385], [5.902, 3.154, 18.694], [2.237, 11.514, 22.388], [5.737, 6.265, 22.386], [5.737, 3.54, 22.582], [9.18, 9.035, 19.591], [5.737, 5.012, 23.969], [7.486, 7.676, 22.869], [5.252, 5.853, 19.641], [8.708, 7.152, 15.593], [0.879, 9.931, 14.87], [2.237, 3.539, 22.58], [7.481, 2.604, 15.928], [3.986, 3.864, 24.395], [3.986, 2.425, 22.87], [2.132, 1.892, 19.363], [7.487, 9.113, 24.396], [2.236, 6.265, 22.386], [2.237, 10.261, 23.97], [6.45, 9.87, 20.199], [3.892, 8.052, 20.744], [0.486, 7.675, 22.868], [5.737, 10.261, 23.971], [0.485, 2.425, 22.869], [2.236, 8.791, 22.578], [3.986, 1.055, 24.346], [0.315, 2.199, 20.738], [9.323, 3.384, 18.067], [1.704, 5.531, 20.367], [6.821, 8.576, 13.171], [7.486, 2.425, 22.871], [3.986, 7.676, 22.868], [5.751, 1.234, 20.013], [7.259, 2.559, 20.807], [0.405, 11.417, 18.686], [10.361, 6.258, 16.444], [8.785, 10.645, 13.842], [9.151, 10.146, 17.052], [2.31, 4.689, 14.86], [7.006, 8.18, 18.143], [3.733, 4.673, 12.674], [3.257, 6.874, 15.894], [1.385, 5.321, 17.094], [6.143, 0.837, 13.171], [0.862, 7.563, 15.706], [1.857, 7.756, 13.177], [3.133, 2.416, 13.844], [5.895, 4.268, 20.209], [9.171, 3.143, 16.231], [2.638, 8.622, 19.253], [7.776, 4.881, 20.132], [5.732, 9.956, 10.682], [2.589, 8.291, 14.823], [0.555, 0.927, 12.744], [7.89, 10.046, 18.378], [2.236, 6.841, 18.976], [10.117, 8.875, 12.808], [10.033, 1.249, 10.119], [7.307, 6.904, 16.676], [7.466, 10.203, 12.555], [6.951, 5.14, 16.912]]}, "run_times": ["melt and quench of 2 cells with the learned potential PET-MAD, 64 runs (172 atoms): 2,460 to 5,323 s each on 4 vCPUs (AMD EPYC, Intel Xeon).", "r²SCAN relaxation, 128 runs (172 atoms): 103 to 619 s each on 16 vCPUs (AMD EPYC, Intel Xeon).", "HSE06 single point, 4 runs (172 atoms): 422 to 573 s each on 16 vCPUs (AMD EPYC)."]}